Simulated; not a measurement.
{"formula": "HfCuAl", "space_group": "Imma", "property": "a calculation that gave no result", "of": {"calculation": "magnetocrystalline anisotropy", "settings": {"functional": "r2SCAN", "self-consistent": false}}, "method": {"name": "magnetocrystalline anisotropy, for the crystal as relaxed in r²SCAN", "program": "dft"}, "notes": ["The remaining notes are on the crystal's structure and ground state.", "r²SCAN can give a metal moments that are too large, or that the real one lacks, and can choose the wrong order."], "structure": {"cell": {"a": 5.102, "b": 5.198, "c": 7.147}, "sites": [["Hf", "4e", 0, 0.25, 0.625], ["Cu", "4c", 0.25, 0.25, 0.25], ["Al", "4a", 0, 0, 0]], "relaxed_in": "r²SCAN", "starting_structure": "a guess, made by putting other elements into another crystal's structure, and relaxing or resizing it with learned potentials"}, "ground_state": {"method": "r²SCAN", "program": "dft", "energy_above_hull_meV_per_atom": 38, "magnetic_order": "ferromagnetic"}, "notes_on_the_results": {"notes": ["The anisotropy is not settled, since the spins' response to spin–orbit coupling could not be solved.", "The remaining notes are on the crystal's structure and ground state.", "The crystal lies 38 meV per atom above another structure of this formula, one from Alexandria in space group P-62m."]}, "run_times": {"this_calculation": ["r²SCAN single point with force-theorem magnetic anisotropy, stopped by an error (6 atoms, 432 k-points, spin-polarised): 29 s on 16 vCPUs (AMD EPYC)."]}}